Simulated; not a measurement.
{"material": "Cu₂As on 4H-SiC(0001)", "family": "contacts to silicon carbide", "design": {"semiconductor": "4H-SiC", "face": "(0001)", "contact": "Cu2As"}, "name": "Cu₂As on 4H-SiC(0001)", "semiconductor": "4H-SiC", "semiconductor_face": "(0001)", "contact": "Cu2As", "contact_structure": "relaxed from COD 1527863", "contact_space_group": "P4/nmm", "spin": "none, so any magnetic order is left out", "terminating_element": null, "segregated_element": null, "method": "Periodic cells of alternating semiconductor and contact, each with two interfaces and its own orientation of the contact, which takes the strain. The learned potential PET-MAD chose each cell's endings and arrangement. Our DFT code then relaxed all but the semiconductor's middle in r²SCAN (PAW, 480 eV). A barrier joins r²SCAN's Fermi level to the bulk's HSE06 band edges through the electrostatic potential in that middle, with spin–orbit coupling in the valence edge. It is the named face's, and the interface energy is the mean of that face's and the opposite one's. The interface energy is against the bulk semiconductor and the strained contact, whose strain energy is the learned potential's, at the chemical potentials given, which are in the middle of any range that is left free, and against the pure element for any added atoms. That with no reservoir has each cell at the potentials that favour it least, of those that the two crystals allow. A relaxation has settled once its forces are under 0.12 eV/Å and the next step promises under 0.03 eV, or once they are under 0.35 eV/Å and two steps have gained under 0.03 eV.", "check_against_measurements": {"summary": "This method failed its comparison with measurements on such contacts. Against 8 published barriers of cleanly laid or reacted contacts on bare 6H-SiC, it was 0.39 eV off (root mean square), and 0.18 eV too high on average. Seven more, on oxygen-covered 3C-SiC, were 0.71 eV too low. Over all 15, the difference between two contacts was 0.51 eV off, which is worse than the 0.41 eV of predicting none, and had the right sign in only 12 of 23 pairs that differ by 0.2 eV or more. Most compounds, and interface energies, are unchecked. The calculated gaps are 0.11 to 0.14 eV under the measured ones in Hara's thesis (Kyoto University). So these values are this method's, and aren't known to be a real contact's.", "properties": {}}, "notes": ["on this polar face the barrier is rough, as the potential's slope in the semiconductor's middle is followed in a straight line to the face", "arsenic's chemical potential is against its layers as r²SCAN relaxed them, which lie much further apart than in grey arsenic", "every interface is clean and at 0 K; the search lets the outer 3 to 4 Å of each crystal mix, which for a reactive metal can take up most or all of the contact, as that may be only 11 Å thick", "the search is short and can miss the lowest arrangement, and the barriers have no image lowering or band bending", "the k-mesh is shifted to leave out the zone's centre, so states at a band's very edge aren't sampled; a negative barrier means that the Fermi level lies in the band, and its size is rough", "VASP supplied the band edges' small steps from the k-mesh to the true extrema, and the spin–orbit shift", "the search could add or remove outer atoms, so the element that meets the contact needn't be the one that usually ends this face"], "electron_barrier_eV": 1.3, "hole_barrier_eV": 1.84, "hse06_band_gap_eV": 3.14, "interface_energy_J_per_m2": 1.5, "interface_energy_with_no_reservoir_J_per_m2": 1.68, "values_are": "means over the cells", "cells_without_a_result": 0, "barrier_standard_error_eV": 0.19, "barrier_standard_error_is": "from the 0.27 eV by which such a contact's cells usually scatter", "chemical_potentials_against_the_elements_eV": {"Si": -0.36, "C": -0.36, "Cu": 0.01, "As": 0.01}, "cells": [{"contact_face": "(001)", "contact_strains_percent": [-0.3, -4.1], "area_angstrom2": 41.0, "formula": "C40As15Cu30Si45", "electron_barrier_eV": 1.32, "hole_barrier_eV": 1.82, "interface_energy_J_per_m2": 1.47, "rough_electron_barrier_at_the_opposite_face_eV": 1.29, "k_mesh": [6, 4, 1], "largest_force_eV_per_angstrom": 0.109, "relaxation_settled": true, "thickest_mixed_layer_angstrom": 0.0, "contact_atoms": 45, "contact_atoms_over_3.6_angstrom_from_the_semiconductors": 30, "structure_from_the_learned_potential": {"lattice_angstrom": [[0.0, 5.327, 0.0], [-7.689, -2.664, 0.0], [0.015, -2.432, 37.611]], "species": ["Cu", "Cu", "As", "As", "As", "Cu", "Cu", "Cu", "Cu", "Cu", "Si", "Si", "Si", "Si", "Si", "C", "C", "C", "C", "C", "Si", "Si", "Si", "Si", "Si", "C", "C", "C", "C", "C", "Si", "Si", "Si", "Si", "Si", "C", "C", "C", "C", "C", "Si", "Si", "Si", "Si", "Si", "C", "C", "C", "C", "C", "Si", "Si", "Si", "Si", "Si", "C", "C", "C", "C", "C", "Si", "Si", "Si", "Si", "Si", "C", "C", "C", "C", "C", "Si", "Si", "Si", "Si", "Si", "C", "C", "C", "C", "C", "Si", "Si", "Si", "Si", "Si", "C", "C", "C", "C", "C", "Si", "Si", "Si", "Si", "Si", "Cu", "Cu", "As", "As", "As", "Cu", "Cu", "Cu", "Cu", "Cu", "Cu", "As", "As", "As", "Cu", "Cu", "Cu", "Cu", "Cu", "Cu", "As", "As", "As", "Cu", "Cu", "Cu", "Cu", "Cu", "Cu", "As", "As", "As", "Cu", "Cu", "Cu"], "cartesian_positions_angstrom": [[-7.16, 1.337, -13.092], [-2.06, 1.33, -13.091], [-7.058, -1.307, -12.901], [-2.174, 4.016, -12.9], [-4.612, 1.567, -12.859], [-4.616, -1.374, -12.544], [-0.915, 2.652, -11.277], [-0.625, -0.013, -11.278], [-5.951, 0.282, -11.145], [-3.282, 0.281, -11.143], [-6.01, 2.097, -9.741], [-3.214, 2.095, -9.738], [-7.303, -1.144, -9.752], [-1.926, 4.185, -9.751], [-4.616, -1.128, -9.739], [-7.655, -0.908, -7.901], [-1.574, 4.42, -7.9], [-6.143, 1.793, -7.869], [-3.085, 1.793, -7.868], [-4.614, -0.889, -7.845], [-7.692, 0.883, -7.298], [-1.536, 0.883, -7.297], [-4.614, 0.886, -7.243], [-6.142, -1.777, -7.194], [-3.087, 3.551, -7.194], [-1.537, 0.886, -5.383], [-6.15, -1.776, -5.323], [-7.69, 0.886, -5.383], [-3.078, 3.551, -5.323], [-4.614, 0.886, -5.351], [-7.695, -0.886, -4.728], [-4.614, -0.885, -4.707], [-6.154, 1.77, -4.722], [-1.533, 4.441, -4.728], [-3.074, 1.77, -4.722], [-7.69, -0.888, -2.836], [-4.614, -0.888, -2.836], [-6.152, 1.776, -2.836], [-1.538, 4.44, -2.836], [-3.076, 1.776, -2.836], [-6.152, 0.0, -2.205], [-3.076, 0.0, -2.205], [-4.614, 2.664, -2.205], [0.0, 0.0, -2.205], [-1.538, 2.664, -2.205], [-6.152, 0.0, -0.312], [-3.076, 0.0, -0.312], [-4.614, 2.664, -0.312], [0.0, 0.0, -0.312], [-1.538, 2.664, -0.312], [-7.69, -0.888, 0.312], [-4.614, -0.888, 0.312], [-6.152, 1.776, 0.312], [-1.538, 4.44, 0.312], [-3.076, 1.776, 0.312], [-7.69, -0.888, 2.199], [-4.614, -0.888, 2.199], [-6.152, 1.776, 2.199], [-1.538, 4.44, 2.199], [-3.076, 1.776, 2.199], [-1.538, 0.888, 2.83], [-6.152, -1.776, 2.83], [-7.69, 0.888, 2.83], [-3.076, 3.552, 2.83], [-4.614, 0.888, 2.83], [-1.539, 0.892, 4.729], [-6.149, -1.776, 4.73], [-7.687, 0.893, 4.729], [-3.077, 3.552, 4.73], [-4.613, 0.884, 4.735], [-7.687, -0.884, 5.34], [-4.613, -0.894, 5.354], [-6.147, 1.778, 5.35], [-1.539, 4.443, 5.34], [-3.079, 1.777, 5.35], [-7.684, -0.881, 7.23], [-1.542, 4.446, 7.231], [-6.146, 1.78, 7.255], [-3.08, 1.779, 7.255], [-4.613, -0.897, 7.263], [-1.531, 2.67, 7.848], [-7.696, 2.671, 7.848], [-6.15, 0.002, 7.864], [-3.076, 0.002, 7.864], [-4.613, 2.658, 7.898], [-1.52, 2.666, 9.735], [-0.02, 0.003, 9.736], [-6.14, 0.006, 9.772], [-3.088, 0.006, 9.773], [-4.615, 2.649, 9.886], [-1.549, 4.432, 10.401], [-7.678, -0.895, 10.4], [-3.013, 1.768, 10.398], [-6.216, 1.769, 10.4], [-4.614, -0.87, 10.406], [-7.349, -0.968, 12.684], [-1.879, 4.36, 12.685], [-7.054, 1.664, 12.719], [-2.17, 1.663, 12.72], [-4.613, -0.902, 12.817], [-5.9, 3.027, 14.396], [-3.33, 3.029, 14.399], [-3.33, 0.399, 14.436], [-5.903, 0.396, 14.436], [-0.781, 3.019, 14.562], [-0.762, 0.355, 14.563], [-4.615, 1.73, 16.126], [-2.064, 4.362, 16.168], [-7.167, -0.966, 16.167], [-2.097, 1.7, 16.328], [-7.133, 1.7, 16.327], [-4.615, -0.962, 16.263], [-4.597, 1.717, 18.603], [-2.04, 4.403, 18.632], [-7.155, -0.924, 18.631], [-2.037, 1.72, 18.744], [-7.165, 1.72, 18.744], [-4.601, -0.938, 18.725], [-3.342, 0.405, 20.468], [-0.76, 3.063, 20.44], [-5.873, 3.039, 20.44], [-3.336, 3.039, 20.442], [-0.76, 0.399, 20.44], [-5.868, 0.405, 20.468], [-4.604, 1.719, 22.235], [-2.046, 4.395, 22.12], [-7.161, -0.932, 22.119], [-2.034, 1.762, 22.298], [-7.173, 1.763, 22.297], [-4.603, -1.007, 22.327]]}, "structure_relaxed_in_r2scan": {"lattice_angstrom": [[0.0, 5.327, 0.0], [-7.689, -2.664, 0.0], [0.031, -2.44, 37.662]], "species": ["Cu", "Cu", "As", "As", "As", "Cu", "Cu", "Cu", "Cu", "Cu", "Si", "Si", "Si", "Si", "Si", "C", "C", "C", "C", "C", "Si", "Si", "Si", "Si", "Si", "C", "C", "C", "C", "C", "Si", "Si", "Si", "Si", "Si", "C", "C", "C", "C", "C", "Si", "Si", "Si", "Si", "Si", "C", "C", "C", "C", "C", "Si", "Si", "Si", "Si", "Si", "C", "C", "C", "C", "C", "Si", "Si", "Si", "Si", "Si", "C", "C", "C", "C", "C", "Si", "Si", "Si", "Si", "Si", "C", "C", "C", "C", "C", "Si", "Si", "Si", "Si", "Si", "C", "C", "C", "C", "C", "Si", "Si", "Si", "Si", "Si", "Cu", "Cu", "As", "As", "As", "Cu", "Cu", "Cu", "Cu", "Cu", "Cu", "As", "As", "As", "Cu", "Cu", "Cu", "Cu", "Cu", "Cu", "As", "As", "As", "Cu", "Cu", "Cu", "Cu", "Cu", "Cu", "As", "As", "As", "Cu", "Cu", "Cu"], "cartesian_positions_angstrom": [[-7.136, 1.37, -13.077], [-2.04, 1.367, -13.068], [-7.088, -1.268, -12.897], [-2.144, 4.048, -12.91], [-4.582, 1.577, -12.838], [-4.62, -1.372, -12.524], [-0.881, 2.713, -11.254], [-0.626, 0.025, -11.245], [-5.932, 0.288, -11.132], [-3.276, 0.276, -11.132], [-6.11, 2.093, -9.752], [-3.128, 2.093, -9.75], [-7.303, -1.1, -9.731], [-1.922, 4.209, -9.729], [-4.625, -1.201, -9.762], [-7.659, -0.905, -7.882], [-1.575, 4.421, -7.881], [-6.158, 1.788, -7.87], [-3.076, 1.788, -7.868], [-4.616, -0.908, -7.857], [-7.696, 0.882, -7.287], [-1.537, 0.882, -7.288], [-4.617, 0.876, -7.277], [-6.144, -1.783, -7.194], [-3.09, 3.544, -7.193], [-1.536, 0.884, -5.371], [-6.15, -1.778, -5.32], [-7.694, 0.884, -5.37], [-3.08, 3.549, -5.319], [-4.615, 0.883, -5.362], [-7.695, -0.888, -4.73], [-4.615, -0.885, -4.716], [-6.153, 1.767, -4.729], [-1.535, 4.439, -4.73], [-3.077, 1.767, -4.729], [-7.69, -0.888, -2.836], [-4.614, -0.888, -2.836], [-6.152, 1.776, -2.836], [-1.538, 4.44, -2.836], [-3.076, 1.776, -2.836], [-6.152, 0.0, -2.205], [-3.076, 0.0, -2.205], [-4.614, 2.664, -2.205], [0.0, 0.0, -2.205], [-1.538, 2.664, -2.205], [-6.152, 0.0, -0.312], [-3.076, 0.0, -0.312], [-4.614, 2.664, -0.312], [0.0, 0.0, -0.312], [-1.538, 2.664, -0.312], [-7.69, -0.888, 0.312], [-4.614, -0.888, 0.312], [-6.152, 1.776, 0.312], [-1.538, 4.44, 0.312], [-3.076, 1.776, 0.312], [-7.69, -0.888, 2.199], [-4.614, -0.888, 2.199], [-6.152, 1.776, 2.199], [-1.538, 4.44, 2.199], [-3.076, 1.776, 2.199], [-1.538, 0.888, 2.83], [-6.152, -1.776, 2.83], [-7.69, 0.888, 2.83], [-3.076, 3.552, 2.83], [-4.614, 0.888, 2.83], [-1.54, 0.891, 4.721], [-6.15, -1.777, 4.72], [-7.688, 0.891, 4.721], [-3.077, 3.55, 4.72], [-4.614, 0.885, 4.726], [-7.687, -0.886, 5.341], [-4.613, -0.894, 5.35], [-6.149, 1.777, 5.35], [-1.54, 4.442, 5.34], [-3.079, 1.777, 5.35], [-7.685, -0.886, 7.218], [-1.543, 4.441, 7.218], [-6.149, 1.777, 7.24], [-3.079, 1.778, 7.24], [-4.613, -0.898, 7.244], [-1.528, 2.666, 7.854], [-7.7, 2.666, 7.854], [-6.151, -0.001, 7.862], [-3.076, -0.0, 7.863], [-4.614, 2.657, 7.891], [-1.515, 2.657, 9.725], [-0.022, -0.006, 9.724], [-6.143, -0.001, 9.752], [-3.083, -0.0, 9.754], [-4.613, 2.656, 9.859], [-1.554, 4.42, 10.415], [-7.672, -0.908, 10.415], [-3.016, 1.765, 10.378], [-6.21, 1.765, 10.375], [-4.613, -0.864, 10.392], [-7.411, -0.948, 12.712], [-1.813, 4.353, 12.712], [-7.012, 1.695, 12.694], [-2.21, 1.691, 12.701], [-4.614, -0.899, 12.8], [-5.901, 3.039, 14.398], [-3.331, 3.034, 14.387], [-3.305, 0.389, 14.417], [-5.917, 0.396, 14.399], [-0.786, 3.026, 14.639], [-0.757, 0.367, 14.622], [-4.615, 1.725, 16.118], [-2.081, 4.365, 16.196], [-7.137, -0.952, 16.192], [-2.127, 1.694, 16.355], [-7.101, 1.706, 16.343], [-4.611, -0.951, 16.237], [-4.602, 1.715, 18.604], [-2.044, 4.401, 18.677], [-7.166, -0.947, 18.681], [-2.022, 1.718, 18.767], [-7.183, 1.725, 18.754], [-4.613, -0.94, 18.721], [-3.345, 0.408, 20.5], [-0.755, 3.064, 20.493], [-5.868, 3.037, 20.48], [-3.342, 3.044, 20.448], [-0.764, 0.392, 20.499], [-5.863, 0.408, 20.476], [-4.598, 1.718, 22.293], [-2.062, 4.38, 22.181], [-7.159, -0.926, 22.184], [-2.043, 1.773, 22.329], [-7.167, 1.741, 22.338], [-4.607, -1.0, 22.373]]}}, {"contact_face": "(110)", "contact_strains_percent": [4.8, -0.3], "area_angstrom2": 32.8, "formula": "C36As12Cu22Si36", "electron_barrier_eV": 1.27, "hole_barrier_eV": 1.86, "interface_energy_J_per_m2": 1.53, "rough_electron_barrier_at_the_opposite_face_eV": 2.16, "k_mesh": [6, 4, 1], "largest_force_eV_per_angstrom": 0.04, "relaxation_settled": true, "thickest_mixed_layer_angstrom": 0.0, "contact_atoms": 34, "contact_atoms_over_3.6_angstrom_from_the_semiconductors": 26, "structure_from_the_learned_potential": {"lattice_angstrom": [[0.0, 5.327, 0.0], [-6.152, 0.0, 0.0], [0.018, -0.924, 38.123]], "species": ["Cu", "Cu", "As", "As", "Cu", "Cu", "Cu", "Cu", "As", "As", "C", "C", "C", "C", "Si", "Si", "Si", "Si", "C", "C", "C", "C", "Si", "Si", "Si", "Si", "C", "C", "C", "C", "Si", "Si", "Si", "Si", "C", "C", "C", "C", "Si", "Si", "Si", "Si", "C", "C", "C", "C", "Si", "Si", "Si", "Si", "C", "C", "C", "C", "Si", "Si", "Si", "Si", "C", "C", "C", "C", "Si", "Si", "Si", "Si", "C", "C", "C", "C", "Si", "Si", "Si", "Si", "C", "C", "C", "C", "Si", "Si", "Si", "Si", "As", "As", "Cu", "Cu", "Cu", "Cu", "As", "As", "Cu", "Cu", "Cu", "Cu", "As", "As", "Cu", "Cu", "Cu", "Cu", "As", "As", "Cu", "Cu", "Cu", "Cu"], "cartesian_positions_angstrom": [[-4.189, 0.004, -15.117], [-0.429, 2.661, -15.12], [-0.502, 5.312, -14.918], [-4.117, 2.65, -14.917], [-2.338, 3.987, -13.703], [-2.288, 1.323, -13.703], [-0.111, 0.013, -12.373], [-4.514, 2.676, -12.371], [-0.907, 2.686, -12.293], [-3.716, 0.023, -12.291], [-1.49, 2.661, -10.374], [-3.129, 5.326, -10.373], [-0.02, 0.0, -10.371], [-4.597, 2.664, -10.369], [-3.076, 1.792, -9.818], [-1.542, 4.455, -9.82], [-6.106, 1.751, -9.759], [-4.664, 4.414, -9.758], [-3.063, 1.773, -7.894], [-1.554, 4.439, -7.895], [-6.144, 1.774, -7.859], [-4.623, 4.437, -7.859], [-1.534, 0.884, -7.256], [-3.081, 3.546, -7.258], [-4.605, 0.888, -7.25], [-0.012, 3.552, -7.251], [-6.156, 3.553, -5.348], [-1.538, 0.885, -5.35], [-3.076, 3.549, -5.352], [-4.608, 0.89, -5.347], [-4.614, 4.439, -4.733], [-6.152, 1.775, -4.733], [-1.54, 4.438, -4.73], [-3.073, 1.776, -4.73], [-4.614, 4.44, -2.836], [-6.152, 1.776, -2.836], [-1.538, 4.44, -2.836], [-3.076, 1.776, -2.836], [-3.076, 5.327, -2.205], [-4.614, 2.664, -2.205], [0.0, 0.0, -2.205], [-1.538, 2.664, -2.205], [-3.076, 5.327, -0.312], [-4.614, 2.664, -0.312], [0.0, 0.0, -0.312], [-1.538, 2.664, -0.312], [-4.614, 4.44, 0.312], [-6.152, 1.776, 0.312], [-1.538, 4.44, 0.312], [-3.076, 1.776, 0.312], [-4.614, 4.44, 2.199], [-6.152, 1.776, 2.199], [-1.538, 4.44, 2.199], [-3.076, 1.776, 2.199], [-6.152, 3.552, 2.83], [-1.538, 0.888, 2.83], [-3.076, 3.552, 2.83], [-4.614, 0.888, 2.83], [-6.149, 3.553, 4.728], [-1.538, 0.888, 4.73], [-3.073, 3.551, 4.73], [-4.614, 0.889, 4.728], [-4.61, 4.442, 5.346], [-6.154, 1.778, 5.346], [-1.535, 4.438, 5.351], [-3.077, 1.775, 5.351], [-4.604, 4.446, 7.237], [-0.009, 1.782, 7.237], [-1.53, 4.439, 7.25], [-3.082, 1.776, 7.251], [-4.628, 2.673, 7.861], [-6.137, 5.337, 7.86], [-3.067, 5.324, 7.874], [-1.545, 2.661, 7.875], [-4.654, 2.672, 9.753], [-6.112, 0.009, 9.753], [-3.044, 5.322, 9.796], [-1.571, 2.659, 9.798], [-1.483, 4.442, 10.373], [-3.13, 1.778, 10.374], [-4.59, 4.436, 10.438], [-0.024, 1.771, 10.44], [-3.866, 1.682, 12.656], [-0.747, 4.348, 12.659], [-4.404, 4.39, 12.81], [-0.212, 1.724, 12.814], [-2.315, 3.046, 13.982], [-2.303, 0.382, 13.985], [-4.076, 4.384, 15.349], [-0.529, 1.72, 15.349], [-0.419, 4.393, 15.331], [-4.185, 1.735, 15.341], [-2.306, 0.389, 16.595], [-2.298, 3.052, 16.596], [-4.042, 1.724, 17.946], [-0.556, 4.384, 17.94], [-4.182, 4.389, 17.913], [-0.41, 1.72, 17.912], [-2.298, 3.056, 19.224], [-2.298, 0.39, 19.223], [-4.037, 4.39, 20.472], [-0.554, 1.723, 20.47], [-4.19, 1.729, 20.578], [-0.395, 4.387, 20.575], [-2.291, 0.397, 21.839], [-2.297, 3.06, 21.841]]}, "structure_relaxed_in_r2scan": {"lattice_angstrom": [[0.0, 5.327, 0.0], [-6.152, 0.0, 0.0], [0.015, -0.948, 38.101]], "species": ["Cu", "Cu", "As", "As", "Cu", "Cu", "Cu", "Cu", "As", "As", "C", "C", "C", "C", "Si", "Si", "Si", "Si", "C", "C", "C", "C", "Si", "Si", "Si", "Si", "C", "C", "C", "C", "Si", "Si", "Si", "Si", "C", "C", "C", "C", "Si", "Si", "Si", "Si", "C", "C", "C", "C", "Si", "Si", "Si", "Si", "C", "C", "C", "C", "Si", "Si", "Si", "Si", "C", "C", "C", "C", "Si", "Si", "Si", "Si", "C", "C", "C", "C", "Si", "Si", "Si", "Si", "C", "C", "C", "C", "Si", "Si", "Si", "Si", "As", "As", "Cu", "Cu", "Cu", "Cu", "As", "As", "Cu", "Cu", "Cu", "Cu", "As", "As", "Cu", "Cu", "Cu", "Cu", "As", "As", "Cu", "Cu", "Cu", "Cu"], "cartesian_positions_angstrom": [[-4.156, 0.008, -15.09], [-0.464, 2.669, -15.094], [-0.492, 5.33, -14.929], [-4.129, 2.667, -14.928], [-2.32, 4.003, -13.696], [-2.3, 1.34, -13.697], [-0.076, 0.012, -12.382], [-4.543, 2.676, -12.382], [-0.93, 2.685, -12.272], [-3.689, 0.021, -12.271], [-1.483, 2.657, -10.376], [-3.134, 5.321, -10.375], [-0.021, 0.002, -10.362], [-4.596, 2.665, -10.362], [-3.074, 1.789, -9.807], [-1.543, 4.453, -9.808], [-6.105, 1.751, -9.75], [-4.664, 4.415, -9.75], [-3.062, 1.774, -7.894], [-1.554, 4.437, -7.895], [-6.143, 1.772, -7.859], [-4.625, 4.435, -7.859], [-1.535, 0.881, -7.254], [-3.082, 3.545, -7.254], [-4.605, 0.886, -7.247], [-0.011, 3.55, -7.247], [-6.158, 3.549, -5.348], [-1.538, 0.881, -5.352], [-3.078, 3.545, -5.352], [-4.609, 0.885, -5.348], [-4.615, 4.437, -4.731], [-6.152, 1.773, -4.731], [-1.541, 4.436, -4.728], [-3.074, 1.773, -4.728], [-4.614, 4.44, -2.836], [-6.152, 1.776, -2.836], [-1.538, 4.44, -2.836], [-3.076, 1.776, -2.836], [-3.076, 5.327, -2.205], [-4.614, 2.664, -2.205], [0.0, 0.0, -2.205], [-1.538, 2.664, -2.205], [-3.076, 5.327, -0.312], [-4.614, 2.664, -0.312], [0.0, 0.0, -0.312], [-1.538, 2.664, -0.312], [-4.614, 4.44, 0.312], [-6.152, 1.776, 0.312], [-1.538, 4.44, 0.312], [-3.076, 1.776, 0.312], [-4.614, 4.44, 2.199], [-6.152, 1.776, 2.199], [-1.538, 4.44, 2.199], [-3.076, 1.776, 2.199], [-6.152, 3.552, 2.83], [-1.538, 0.888, 2.83], [-3.076, 3.552, 2.83], [-4.614, 0.888, 2.83], [-6.149, 3.552, 4.729], [-1.541, 0.885, 4.731], [-3.073, 3.549, 4.731], [-4.616, 0.889, 4.729], [-4.609, 4.441, 5.346], [-6.156, 1.778, 5.346], [-1.535, 4.438, 5.353], [-3.079, 1.774, 5.353], [-4.604, 4.443, 7.237], [-0.01, 1.779, 7.237], [-1.527, 4.439, 7.253], [-3.086, 1.775, 7.253], [-4.633, 2.673, 7.869], [-6.132, 5.337, 7.868], [-3.066, 5.323, 7.876], [-1.547, 2.659, 7.876], [-4.656, 2.671, 9.761], [-6.109, 0.008, 9.76], [-3.045, 5.321, 9.797], [-1.568, 2.657, 9.796], [-1.482, 4.439, 10.371], [-3.132, 1.775, 10.372], [-4.587, 4.43, 10.441], [-0.027, 1.767, 10.441], [-3.836, 1.7, 12.641], [-0.777, 4.362, 12.64], [-4.392, 4.388, 12.809], [-0.222, 1.724, 12.808], [-2.298, 3.046, 13.983], [-2.315, 0.382, 13.983], [-4.094, 4.384, 15.369], [-0.51, 1.719, 15.367], [-0.444, 4.407, 15.322], [-4.159, 1.746, 15.333], [-2.311, 0.39, 16.594], [-2.288, 3.054, 16.594], [-4.047, 1.723, 17.938], [-0.55, 4.386, 17.935], [-4.17, 4.378, 17.903], [-0.427, 1.712, 17.9], [-2.293, 3.057, 19.223], [-2.301, 0.393, 19.223], [-4.052, 4.391, 20.472], [-0.541, 1.726, 20.469], [-4.158, 1.729, 20.575], [-0.435, 4.391, 20.572], [-2.297, 0.394, 21.837], [-2.294, 3.058, 21.838]]}}], "notes_on_the_results": {"notes": ["the search could add or remove atoms at the chemical potentials given, as if from a reservoir, and the interface energy includes what that gained; had the two crystals been their only source, with pure elements left over, the same cells would give 1.68 J/m², or less if those elements reacted in turn"]}, "run_times": ["structure search with the learned potential PET-MAD, 2 runs (106 to 130 atoms): 452 to 1,119 s each on 16 vCPUs (AMD EPYC).", "r²SCAN relaxation in our DFT code, 2 runs (106 to 130 atoms): 85 to 225 s each on 16 vCPUs (AMD EPYC).", "r²SCAN single point in our DFT code (130 atoms): 504 s on 16 vCPUs (AMD EPYC).", "r²SCAN single point in our DFT code (106 atoms): 151 s on 16 vCPUs (AMD EPYC)."]}